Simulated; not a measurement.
{"formula": "InW3O9", "space_group": "P6mm", "property": "optical response and colour of a metal", "method": {"name": "r²SCAN+U (U = 3 eV on W)", "program": "dft", "known_error": "In our tests on 21 metals, its reflectance near 633 nm missed the measured one by 4 percentage points in the median, but by 19 to 28 in copper, TiN and AuAl₂, and in an earlier test by 38 in VN."}, "notes": ["The spectrum is that of independent particles, without local fields or spin–orbit coupling. The free electrons' damping isn't calculated, but taken as 0.1 eV. The transitions between bands are smeared by 0.1 eV, and their lifetimes, which would smooth peaks and dips, are left out.", "A reflectance is a flat surface's at normal incidence, and the colour is that of its mirror reflection in daylight. They and ε are means over polarisations. The film is free-standing and has that mean ε, and the sunlight is AM1.5G. The sphere is far smaller than the wavelength, and a value for a range is a mean over photon energy. The dip is the lowest clear local minimum from 390 to 750 nm, and its place is only rough.", "These are the figures of the magnetic order that is given, and can change much with that order. The plasma energy and colour can be far off if the moments are false.", "The lowest plasmon is taken as the first energy at which ε₁ rises through zero with an ε₂ under 2, or under 5 if that zero is sharp. The strongest peak of energy loss can lie far higher.", "The remaining notes are on the crystal's structure and ground state.", "r²SCAN+U can choose the wrong magnetic order, or give one to a crystal that really has none."], "caution": "The crystal's structure or ground state is in some doubt; see the notes after the results.", "structure": {"cell": {"a": 7.409, "c": 3.803}, "sites": [["In", "1a", 0, 0, 0], ["W", "3c", 0.5, 0, 0.231], ["O", "3c", 0.5, 0, 0.7278], ["O", "6e", 0.2106, 0.7894, 0.226]], "relaxed_in": "r²SCAN+U (U = 3 eV on W)", "starting_structure": "a guess, made by putting other elements into another crystal's structure, and relaxing or resizing it with learned potentials"}, "values": {"unscreened_plasma_energy_of_free_electrons_eV": 3.41, "least_unscreened_plasma_energy_over_polarisations_eV": 2.62, "polarisation_of_plasmon_and_onset": "along c", "lowest_plasmon_eV": 1.71, "interband_onset_eV": 2.26, "width_of_clear_window_above_plasmon_eV": 0.54, "reflectance_percent": {"450 nm": 21, "550 nm": 17, "633 nm": 10, "650 nm": 9}, "permittivity_at_633_nm": {"ε1": 3.8, "ε2": 0.19}, "dip_in_reflectance": {"wavelength_nm": 690, "reflectance_percent": 8}, "interband_ε2": {"0.5 eV": 2.2, "0.75 eV": 0.65, "1 eV": 0.31, "1.25 eV": 0.16, "1.5 eV": 0.09, "2 eV": 0.03, "3 eV": 1.8, "5 eV": 8.3}, "colour_CIELAB": {"L*": 47, "a*": -8, "b*": -11, "C*": 14}, "sunlight_absorbed_by_an_opaque_piece_percent": 66, "daylight_through_a_10_nm_film_percent": 88, "width_of_hyperbolic_range_eV": 0.41, "absorption_of_a_small_sphere_in_water_um2_per_um3": {"400 to 700 nm": 3.9, "700 to 1350 nm": 20}, "mean_interband_ε2_from_800_to_2500_nm": 0.49}, "ground_state": {"method": "r²SCAN+U", "program": "dft", "energy_above_hull_meV_per_atom": 49, "magnetic_order": "ferromagnetic", "kind_of_order_is_decided_in_this_method": false}, "notes_on_the_results": {"notes": ["The free electrons' plasma energy is 3.41 eV (2.6 across c and 4.6 along c). The plasmon is given for light polarised along c, where the crystal conducts best. With the transitions between bands, the lowest plasmon lies at 1.71 eV, where that polarisation's ε₁ rises through zero and ε₂, with the free electrons' part, is 0.43. By axis, the lowest plasmons are: 1.19 eV across c and 1.71 eV along c.", "Up to 8 eV, the mean ε₂ of the transitions between bands has a local peak of 9.5 at 4.7 eV. For light polarised along c, the ε₂ of the transitions between bands first reaches 1 at 2.26 eV. It stays under 1 from the plasmon up to 2.26 eV, which is a clear window of 0.54 eV.", "At 633 nm, depending on the polarisation, it reflects 13% across c and 5% along c, a contrast of 8 points.", "Between 0.5 and 5 eV, a small sphere of it in water absorbs with its most prominent peak at 1.44 eV, where its cross-section for each volume is 70 μm² per μm³ and ε is −3.4 + 0.72i for the polarisation that absorbs most. The sphere's plasmon needs ε₁ near −3.5 and a small ε₂.", "From 1.26 eV to 1.67 eV the crystal is hyperbolic: ε₁ is negative for one polarisation and positive for another, and in both larger in size than ε₂. The loss matters least at 1.42 eV, where ε is 1.9 + 0.39i across c and −3.7 + 0.76i along c. Its lower end is set by the positive ε₁, and just beyond it ε is 0.57 + 0.57i across c. Its upper end is set by the negative ε₁, and just beyond it ε is −0.37 + 0.45i along c.", "The remaining notes are on the crystal's structure and ground state.", "The magnetic order is undecided, since the lowest states are too close to rank with confidence.", "The ground state's Fermi level lies about 1.3 eV above a gap of about 0.7 eV, with 1 electron between them for every 13 atoms.", "The crystal comes out as a metal with its U, which suits insulators: a U favours moments, and an order of charges or orbitals that would open a gap can be missed."]}, "run_times": {"this_property": ["r²SCAN+U single point with independent-particle optics (13 atoms, 637 k-points, 129 bands, k·p interpolation between the k-points, spin-polarised): 79 s on 16 vCPUs (AMD EPYC)."]}}